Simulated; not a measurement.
{"formula": "CsGa3(SeO3)2F6", "space_group": "P6_3mc", "property": "lattice thermal conductivity", "of": {"temperature_K": 600}, "method": {"name": "the phonons' Boltzmann equation with three-phonon, four-phonon and isotope scattering, and wave-like tunnelling between branches, on forces from r²SCAN", "program": "The DFT code, phono3py 4.13 and FourPhonon 1.3, with our own scripts for the force constants", "known_error": "In our test of r²SCAN near 300 K on 7 crystals with such strongly damped phonons, it was typically a factor of 1.4 from the measured value, and mostly too low."}, "notes": ["The conductivity is a mean over directions, for the perfect lattice as it is at 0 K, whether or not that survives to this temperature.", "The force constants were fitted to the forces in 40 randomly displaced supercells, with Born charges found by perturbation theory with r²SCAN.", "The strongest bonds set the cubic forces' share, which says little of a loosely held atom.", "The carriers' medians are weighted by the heat that each mode carries, and that of the free path needn't be the product of the other two. These medians follow whichever modes still carry the heat, so more scattering can raise them.", "The carriers' speed along a direction is only its part that way, and the figures that name no direction are of the mean.", "Branches are counted from the lowest at each wavevector.", "The phonons' mesh has 147 wavevectors, and a listed mode's share of the heat is that of all its equivalent wavevectors together. The modes nearest Γ also stand for the longer waves that the mesh misses, so their shares, and those of the lowest frequencies, depend on the mesh. The four-phonon rates are sampled at random, so the lifetime and share of a mode that is scattered mostly that way can be far off.", "Tunnelling between branches is in the conductivity, and is left out of the shares of the heat and of the medians.", "An element's sites are numbered in the order in which the structure lists them.", "Wavevectors q are in the reciprocal axes of the conventional cell.", "The remaining notes are on the crystal's structure and ground state.", "The gap in r²SCAN is typically 20 to 30% too narrow, by our tests."], "caution": "Some of these results are doubtful; see the notes after them.", "structure": {"cell": {"a": 7.209, "c": 11.925}, "sites": [["Cs", "2b", "1/3", "2/3", 0.0001], ["Ga", "6c", 0.1663, 0.8337, 0.3061], ["Se", "2a", 0, 0, 0.094], ["Se", "2b", "1/3", "2/3", 0.5197], ["O", "6c", 0.1239, 0.8761, 0.1544], ["O", "6c", 0.2094, 0.7906, 0.4602], ["F", "6c", 0.1269, 0.8731, 0.8456], ["F", "6c", 0.4598, 0.5402, 0.2705]], "relaxed_in": "r²SCAN", "starting_structure": "a measured one from the Crystallography Open Database"}, "values": {"conductivity_W_per_m_K": 1.3, "conductivity_by_axis_W_per_m_K": {"a": 1.6, "b": 1.6, "c": 0.67}, "isotopically_pure_conductivity_W_per_m_K": 1.3, "conductivity_in_100_nm_grains_W_per_m_K": 1.2, "conductivity_by_axis_within_one_100_nm_grain_W_per_m_K": {"a": 1.5, "b": 1.5, "c": 0.59}, "frequency_below_which_heat_is_carried_in_100_nm_grains_cm-1": {"50%": 43, "90%": 279}, "percent_of_heat_by_the_lowest_three_branches_in_100_nm_grains": 42, "lattice_thermal_diffusivity_mm2_per_s": 0.51, "isochoric_heat_capacity_MJ_per_m3_K": 2.59, "heat_carriers": {"median_free_path_nm": 11, "median_speed_km_per_s": 1.9, "median_lifetime_ps": 7.2, "percent_of_heat_capacity_that_carries_half_the_heat": 0.72}, "heat_carriers_along_the_best_direction": {"median_speed_km_per_s": 1.6, "median_lifetime_ps": 6.1, "percent_of_heat_capacity_that_carries_half_the_heat": 0.66}, "heat_carriers_along_the_worst_direction": {"median_speed_km_per_s": 1.4, "median_lifetime_ps": 8.6, "percent_of_heat_capacity_that_carries_half_the_heat": 0.24}, "frequency_below_which_heat_is_carried_cm-1": {"50%": 43, "90%": 274}, "percent_of_heat_by_frequency_cm-1": {"0 to 50": 60, "50 to 100": 17, "100 to 150": 7, "150 to 200": 2, "200 to 250": 2, "250 to 300": 5, "300 to 350": 3, "over 350": 4}, "percent_of_heat_by_branch": {"1": 16, "2": 17, "3": 14, "4": 2, "5": 11, "6": 1, "7 to 108": 39}, "modes_that_carry_the_most_heat": [{"branch": 5, "at": "q = (1/7, 0, 1/3)", "equivalent_wavevectors": 12, "frequency_cm-1": 43, "speed_km_per_s": 3.4, "lifetime_ps": 7.7, "percent_of_heat": 10.7}, {"branch": 3, "at": "q = (1/7, 0, 0)", "equivalent_wavevectors": 6, "frequency_cm-1": 38, "speed_km_per_s": 4.1, "lifetime_ps": 8.5, "percent_of_heat": 8.2}, {"branch": 2, "at": "q = (1/7, 0, 0)", "equivalent_wavevectors": 6, "frequency_cm-1": 23, "speed_km_per_s": 2.5, "lifetime_ps": 19, "percent_of_heat": 6.9}, {"branch": 2, "at": "q = (1/7, 0, 1/3)", "equivalent_wavevectors": 12, "frequency_cm-1": 28, "speed_km_per_s": 2.2, "lifetime_ps": 8.6, "percent_of_heat": 5.1}, {"branch": 1, "at": "q = (1/7, 0, 1/3)", "equivalent_wavevectors": 12, "frequency_cm-1": 25, "speed_km_per_s": 1.9, "lifetime_ps": 10, "percent_of_heat": 4.2}, {"branch": 3, "at": "q = (0, 0, 1/3)", "equivalent_wavevectors": 2, "frequency_cm-1": 26, "speed_km_per_s": 2.6, "lifetime_ps": 13, "percent_of_heat": 2.5}, {"branch": 1, "at": "q = (1/7, 0, 0)", "equivalent_wavevectors": 6, "frequency_cm-1": 14, "speed_km_per_s": 1.9, "lifetime_ps": 9.6, "percent_of_heat": 2.1}, {"branch": 1, "at": "q = (1/7, 1/7, 1/3)", "equivalent_wavevectors": 12, "frequency_cm-1": 31, "speed_km_per_s": 1.6, "lifetime_ps": 8.5, "percent_of_heat": 2.0}], "heat_capacity_weighted_anharmonic_linewidth_percent_of_frequency": 5.7, "cubic_forces_at_classical_thermal_displacements_percent_of_harmonic": 22, "four_phonon_percent_of_heat_carrying_phonons_scattering": 22, "tunnelling_percent_of_conductivity": 33}, "ground_state": {"method": "r²SCAN", "program": "dft", "energy_above_hull_meV_per_atom": 0, "magnetic_order": "none"}, "notes_on_the_results": {"notes": ["The conductivity would be 23% higher without four-phonon scattering, and unchanged in the relaxation-time approximation.", "Our own correction for the longest sound waves, which phono3py's mesh samples poorly, gives 10% of the conductivity.", "The grains' walls are taken to scatter every phonon. The conductivity in grains includes 0.44 W/(m K) of tunnelling, which was calculated again with the walls' scattering added to the modes' widths. The values by axis within one grain include tunnelling.", "Tunnelling isn't calculated again for the mean values without four-phonon scattering and with one isotope of each element, but is held at 0.44 W/(m K).", "By the fitted force constants, the lowest optical mode at Γ is 41 cm⁻¹, moving the atoms mostly perpendicular to c, with 39% of its kinetic energy on Ga, 23% on Se (13% on Se2 and 10% on Se1), 22% on F (11% on F2 and 10% on F1) and 15% on O; and the lowest mode of the waves that double the cell, at A, is 25 cm⁻¹, moving the atoms mostly perpendicular to c, with 31% of its kinetic energy on Ga, 21% on Se (11% on Se2 and 10% on Se1), 18% on Cs, 17% on F and 13% on O. Under 40 cm⁻¹ the fit can be off by tens of cm⁻¹, and can hide a weak instability. A mode can be low because its atoms are heavy, so these shares needn't show which atom is held most loosely.", "At 600 K its phonons are strongly damped. Heat then also shifts their frequencies, which is left out, and can change the value by a third or more.", "A separate calculation of its harmonic spectrum, by frozen waves, found no imaginary mode at its own wavevectors."]}, "run_times": {"this_property": ["Drawing of randomly displaced supercells: 3 s on 4 vCPUs (AMD EPYC).", "r²SCAN single point, 42 runs: from 9 s (108 atoms, 2 k-points) to 41 s (180 atoms, 4 k-points) on 16 vCPUs (AMD EPYC), summing to 13 min.", "r²SCAN single point, 2 runs (108 atoms, 1 k-point): 29 s each on 4 vCPUs (AMD EPYC).", "r²SCAN DFPT permittivity and Born charges with their ground state (36 atoms, 32 k-points, further k-points of its own for the field's response): 24 s on 16 vCPUs (AMD EPYC).", "phono3py and FourPhonon, phonon Boltzmann transport with three-phonon scattering and randomly sampled four-phonon processes, after a fit of force constants to given forces (36 atoms, 147 three-phonon q-points): 4.4 min on 16 vCPUs (AMD EPYC).", "Together these used 4.8 vCPU-hours."]}}